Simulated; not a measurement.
{"formula": "C26H34O8", "space_group": "P1", "property": "effective masses", "method": {"name": "r²SCAN+rVV10 without spin–orbit coupling or phonons, as the bare bands' conductivity masses, averaged over each edge's carriers at 300 K", "program": "The DFT code and BoltzTraP2 26.3.1"}, "notes": ["A carrier's mass is the harmonic mean over directions.", "The distance to the next band is the least at one k-point, among the states within 0.1 eV of the edge.", "A density-of-states mass gives the effective density of states at 300 K, and can lie under the conductivity mass where a band isn't parabolic.", "Values are capped at 50 mₑ. A heavier mass is only rough, and the interpolation's noise can make it far too light.", "Coordinates of k are in the reciprocal axes of the conventional cell.", "The remaining notes are on the crystal's structure and ground state.", "In a crystal of molecules, the gap in r²SCAN+rVV10 was typically 35 to 45% narrower than by G₀W₀ in our tests."], "caution": "The crystal's structure or ground state is in some doubt; see the notes after the results.", "values": {"electron_mass_mₑ": "over 50", "electron_masses_by_direction_mₑ": {"at 13° from b": "over 50", "at 2° from a": "over 50", "at 2° from the normal to the ab plane": "over 50"}, "electron_density_of_states_mass_mₑ": 21, "effective_density_of_conduction_states_at_300_K_per_cm3": 2.4e+21, "conduction_bottom_at": "zone-boundary point k = (0.5, −0.5, 0)", "distance_to_the_next_conduction_band_eV": 0.23, "hole_mass_mₑ": 30, "hole_masses_by_direction_mₑ": {"at 11° from the normal to the bc plane": 16, "at 9° from b": 30, "normal to the ab plane": "over 50"}, "hole_density_of_states_mass_mₑ": 9.9, "effective_density_of_valence_states_at_300_K_per_cm3": 7.8e+20, "valence_top_at": "zone-boundary point k = (0, 0.5, 0)", "distance_to_the_next_valence_band_eV": 0.55}, "structure": {"cell": {"a": 6.318, "b": 6.881, "c": 13.759, "alpha": 104.61, "beta": 93.5, "gamma": 102.08}, "sites": [["C", "1a", 0, 0, 0], ["C", "1a", 0.0011, 0.2263, 0.0578], ["C", "1a", 0.0102, 0.241, 0.1695], ["C", "1a", 0.0346, 0.0626, 0.6624], ["C", "1a", 0.1606, 0.6722, 0.8225], ["C", "1a", 0.2295, 0.9723, 0.028], ["C", "1a", 0.3229, 0.6679, 0.5003], ["C", "1a", 0.562, 0.7881, 0.2757], ["C", "1a", 0.5842, 0.0128, 0.3272], ["C", "1a", 0.5957, 0.473, 0.7942], ["C", "1a", 0.6074, 0.7398, 0.1655], ["C", "1a", 0.6775, 0.8287, 0.5777], ["C", "1a", 0.7479, 0.3815, 0.3404], ["C", "1a", 0.7661, 0.6053, 0.8543], ["C", "1a", 0.7862, 0.1636, 0.312], ["C", "1a", 0.7583, 0.0373, 0.8508], ["C", "1a", 0.7948, 0.6273, 0.9665], ["C", "1a", 0.8215, 0.8726, 0.1471], ["C", "1a", 0.82, 0.1037, 0.1986], ["C", "1a", 0.8147, 0.8499, 0.0309], ["C", "1a", 0.8314, 0.9137, 0.6773], ["C", "1a", 0.8915, 0.7294, 0.7058], ["C", "1a", 0.9733, 0.1541, 0.387], ["C", "1a", 0.9464, 0.7461, 0.818], ["C", "1a", 0.9613, 0.9721, 0.8838], ["C", "1a", 1.0134, 0.8049, 0.1921], ["H", "1a", 0.0508, 0.6746, 0.1379], ["H", "1a", -0.0118, 0.2009, 0.6519], ["H", "1a", 0.1279, 0.2416, 0.3739], ["H", "1a", 0.1007, 0.0753, 0.8653], ["H", "1a", 0.0995, 0.9899, 0.5947], ["H", "1a", 0.1611, 0.9276, 0.2158], ["H", "1a", 0.1447, 0.5372, 0.7586], ["H", "1a", 0.161, 0.1059, 0.7265], ["H", "1a", 0.1928, 0.6274, 0.8911], ["H", "1a", 0.2296, 0.8126, 0.0237], ["H", "1a", 0.1667, 0.6134, 0.525], ["H", "1a", 0.2728, 0.4232, 0.1026], ["H", "1a", 0.2998, 0.7907, 0.8161], ["H", "1a", 0.2934, 0.0626, 0.1053], ["H", "1a", 0.3432, 0.0257, 0.979], ["H", "1a", 0.3161, 0.7854, 0.4606], ["H", "1a", 0.4003, 0.7026, 0.2826], ["H", "1a", 0.3776, 0.5405, 0.4523], ["H", "1a", 0.4722, 0.7597, 0.1182], ["H", "1a", 0.4771, 0.3772, 0.8264], ["H", "1a", 0.5709, 0.451, 0.7132], ["H", "1a", 0.6132, 0.5767, 0.1405], ["H", "1a", 0.6091, 0.3924, 0.2922], ["H", "1a", 0.6768, 0.7385, 0.3213], ["H", "1a", 0.6545, 0.5238, 0.9833], ["H", "1a", 0.6635, 0.8921, 0.0103], ["H", "1a", 0.6761, 0.1273, 0.1577], ["H", "1a", 0.7124, 0.4229, 0.4184], ["H", "1a", 0.893, 0.4931, 0.3338], ["H", "1a", 0.8489, 0.2626, 0.0345], ["H", "1a", 0.9397, 0.2216, 0.4635], ["H", "1a", 0.939, 0.573, 0.9854], ["H", "1a", 0.9735, 0.7541, 0.2589], ["H", "1a", 0.9895, -0.0018, 0.3828], ["O", "1a", 0.1679, 0.3549, 0.2264], ["O", "1a", 0.1786, 0.3682, 0.0385], ["O", "1a", 0.4544, 0.0704, 0.383], ["O", "1a", 0.4735, 0.7582, 0.5925], ["O", "1a", 0.6343, 0.1084, 0.9052], ["O", "1a", 0.7106, 1.0138, 0.7514], ["O", "1a", 0.7419, 0.8211, 0.4966], ["O", "1a", 0.9011, 0.5791, 0.6395]], "relaxed_in": "r²SCAN+rVV10", "starting_structure": "a measured one from the Crystallography Open Database"}, "ground_state": {"method": "r²SCAN+rVV10", "program": "dft", "energy_above_hull_meV_per_atom": 182, "magnetic_order": "none"}, "notes_on_the_results": {"notes": ["The conduction band comes within 0.02 eV of its bottom at the zone-boundary point k = (0, 0.5, 0) too.", "Electrons, whose edge lies at the zone-boundary point k = (0.5, −0.5, 0): 110 mₑ at 13° from b, 530 at 2° from a and 3600 at 2° from the normal to the ab plane, with a harmonic mean of 260. Their band comes within 0.02 eV of that edge at the zone-boundary point k = (0, 0.5, 0), where the gap counts as direct. Their density-of-states mass, with all bands and valleys, is 21.1 mₑ. At the edge's own wavevector, the next band lies 0.27 eV higher. Among the states within 0.1 eV of the edge, that vertical distance falls to about 0.23 eV.", "Holes, whose edge lies at the zone-boundary point k = (0, 0.5, 0): 15.5 mₑ at 11° from the normal to the bc plane, 30.0 at 9° from b and 590 normal to the ab plane, with a harmonic mean of 30.1. Their density-of-states mass, with all bands and valleys, is 9.87 mₑ. At the edge's own wavevector, the next band lies 0.74 eV lower. Among the states within 0.1 eV of the edge, that vertical distance falls to about 0.55 eV.", "The remaining notes are on the crystal's structure and ground state.", "The crystal's relaxation moved far from the starting structure.", "Its volume ends 7% smaller than in the measured structure from which it began. The calculation leaves out thermal and zero-point expansion."], "on_the_method": {"known_error": "We have no test on crystals of molecules or on bands as narrow as its electrons' and holes', whose masses depend strongly on the functional, and whose real carriers often hop as small polarons."}}, "run_times": {"this_property": ["r²SCAN+rVV10 single point with band energies, 5 runs (68 atoms, 24 k-points): from 31 s (bands at 1 k-point) to 2.7 min (bands at 320 k-points) on 16 vCPUs (Intel Xeon), summing to 7.1 min.", "BoltzTraP2, band interpolation and Boltzmann transport (68 atoms, 3 bands, 61 irreducible k-points): 2 s on 4 vCPUs (Intel Xeon).", "Together these used 1.9 vCPU-hours."]}}